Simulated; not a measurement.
{"formula": "BaLaBi2S6", "space_group": "P2_1/c", "property": "band gap", "method": {"name": "HSE06, without phonons or spin–orbit coupling, but for the values that name the coupling", "program": "dft", "known_error": "In our tests on 56 compounds of Tl, Pb or Bi, HSE06 without spin–orbit coupling missed the measured gap by 0.5 eV on average, and was usually too wide."}, "notes": ["HSE06's band edges were sought on its k-mesh, at points where the ground state's bands lie at or near their edges, and where its own levels pointed to a narrower gap. So a place that symmetry doesn't fix is usually taken from those bands, and is only rough.", "The change that spin–orbit coupling makes to the gap is from HSE06 made self-consistent with it.", "HSE06's band edges weren't searched for again with the coupling, so its gap with that may really be narrower.", "In our tests on 16 gaps under 4 eV, HSE06 with the coupling was 0.2 eV narrower than measured on average, and it can be 1 eV narrower in an ionic crystal.", "Coordinates of k are in the reciprocal axes of the conventional cell."], "caution": "The crystal's structure or ground state is in some doubt; see the notes after the results.", "structure": {"cell": {"a": 4.195, "b": 14.813, "c": 16.474, "beta": 92.64}, "sites": [["Ba", "4e", 0.2454, 0.2116, 0.3301], ["La", "4e", 0.2045, 0.1265, 0.5938], ["Bi", "4e", 0.2387, 0.6265, 0.47], ["Bi", "4e", 0.2597, 0.5207, 0.7003], ["S", "4e", 0.1811, 0.5383, 0.2029], ["S", "4e", 0.205, 0.084, 0.9104], ["S", "4e", 0.2504, 0.1689, 0.1311], ["S", "4e", 0.266, 0.7086, 0.0201], ["S", "4e", 0.2759, 0.6731, 0.7812], ["S", "4e", 0.3411, 0.0123, 0.4495]], "relaxed_in": "r²SCAN+rVV10", "starting_structure": "a calculated one from the Materials Project"}, "values": {"band_gap_eV": 1.33, "gap_type": "indirect", "valence_top_at": "zone-boundary point k = (0.5, 0.5, 0)", "conduction_bottom_at": "zone-boundary point k = (0, 0.5, 0.5)", "least_direct_gap_eV": 1.92, "least_direct_gap_at": "near k = (0.01, 0.06, 0.38)", "band_gap_with_spin_orbit_eV": 1.01, "least_direct_gap_with_spin_orbit_eV": 1.55}, "ground_state": {"method": "r²SCAN+rVV10", "program": "dft", "energy_above_hull_meV_per_atom": 0, "band_gap_eV": 0.91, "band_gap_with_spin_orbit_eV": 0.61, "magnetic_order": "none"}, "notes_on_the_results": {"notes": ["The remaining notes are on the crystal's structure and ground state.", "The ground state's band edges weren't searched for again with spin–orbit coupling, so its gap with that may be too wide."]}, "run_times": {"this_property": ["HSE06 single point with band energies, 2 runs (40 atoms): 48 s (4 k-points, bands at 3 k-points) and 92 s (6 k-points, bands at 8 k-points) on 32 vCPUs (AMD EPYC).", "HSE06+SOC single point with band energies (40 atoms, 4 k-points, bands at 3 k-points): 11 min on 32 vCPUs (Intel Xeon).", "Together these used 7.1 vCPU-hours."]}}